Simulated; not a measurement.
{"formula": "BaSm2PdO5", "space_group": "P4/mbm", "property": "dielectric response", "method": {"name": "r²SCAN perturbation theory, at 0 K", "program": "our DFT code", "known_error": "In our tests against measurements, in r²SCAN, electronic permittivities over 5, in transition metals' compounds, were typically 16% too high (12 crystals), and static ones from 20 to 40 were 16% off (20, mostly measured at room temperature); in oxides with 4f in the core, three electronic ones were within 7% and four static ones under 30 were 1 to 22% off."}, "notes": ["The indices and the reflectance, at normal incidence, hold well below the gap and above the vibrations, and the polarisability is by Clausius and Mossotti's relation. A single permittivity is a mean over directions, and the single index and the reflectance follow from the mean electronic permittivity. The principal indices are listed lowest first, and the birefringence is their spread.", "Tensors have x along a and y in the plane of a and b, and a Born tensor is that of the atom at its site's listed position, with a row for each direction of the field. An element's sites are numbered in the structure's order.", "The listed frequencies are harmonic, at Γ and transverse, with each degenerate set given once. Stability away from Γ wasn't calculated.", "The remaining notes are on the crystal's structure and ground state.", "Sm is calculated as trivalent, with its 4f electrons held in the core, so their moment and levels are left out. Its PAW file is pslibrary's, regenerated with an added f projector that was set by agreement with VASP.", "Sm's empty 4f level may really lie below the conduction band, and narrow the gap.", "The gap in r²SCAN is usually too narrow, unless a real 4f level lies inside it."], "values": {"static_permittivity": 23.0, "electronic_permittivity": 5.17, "ionic_permittivity": 17.8, "refractive_index": 2.27, "principal_refractive_indices": [2.235, 2.235, 2.349], "birefringence": 0.114, "reflectance_below_the_gap": 0.151, "electronic_polarisability_Å3_per_formula_unit": 18.2, "static_permittivity_tensor": [[22.6, 0, 0], [0, 22.6, 0], [0, 0, 23.7]], "electronic_permittivity_tensor": [[5.0, 0, 0], [0, 5.0, 0], [0, 0, 5.52]], "born_charges_e": [{"site": "Ba", "mean": 2.84, "tensor": [[2.89, -0.08, 0], [0.08, 2.89, 0], [0, 0, 2.73]]}, {"site": "Sm", "mean": 4.24, "tensor": [[4.26, 0.52, 0], [0.52, 4.26, 0], [0, 0, 4.18]]}, {"site": "Pd", "mean": 1.11, "tensor": [[0.37, -1.04, 0], [-1.04, 0.37, 0], [0, 0, 2.59]]}, {"site": "O1", "mean": -2.71, "tensor": [[-2.97, 0.34, 0], [-0.34, -2.97, 0], [0, 0, -2.17]]}, {"site": "O2", "mean": -2.43, "tensor": [[-2.21, -0.34, 0.45], [-0.34, -2.21, 0.45], [0.64, 0.64, -2.88]]}], "infrared_active_frequencies_cm-1": [89, 89, 94, 129, 152, 190, 204, 232, 272, 326, 337, 358, 429, 591, 652], "permittivity_that_each_adds": [3.65, 0.16, 0.51, 4.52, 0.89, 1.19, 0.45, 3.32, 0.96, 0.0, 0.87, 0.47, 0.02, 0.53, 0.28], "other_optical_frequencies_cm-1": [81, 84, 114, 118, 134, 158, 165, 170, 170, 227, 232, 238, 246, 293, 353, 356, 379, 388, 582, 610, 687, 700], "highest_polar_longitudinal_frequency_cm-1": 696}, "structure": {"cell": {"a": 6.665, "c": 5.894}, "sites": [["Ba", "2a", 0, 0, 0], ["Sm", "4h", 0.1727, 0.6727, 0.5], ["Pd", "2d", 0, 0.5, 0], ["O", "2b", 0, 0, 0.5], ["O", "8k", 0.3592, 0.8592, 0.2534]], "relaxed_in": "r²SCAN", "starting_structure": "a measured one from the Crystallography Open Database"}, "ground_state": {"method": "r²SCAN", "program": "our DFT code", "energy_above_hull_meV_per_atom": 0, "magnetic_order_without_4f_moments": "none"}, "notes_on_the_results": {"notes": ["Of the 17.8 that the ions add to the mean permittivity, 4.52 comes from the vibration at 129 cm⁻¹ (kinetic energy 63% Pd, 14% Sm and 13% O), 3.65 from that at 89 cm⁻¹ (73% Ba, 12% Pd and 11% O) and 3.32 from that at 231 cm⁻¹ (77% O and 19% Pd). The polar vibrations' mean frequency, weighted by what each adds and taken over inverse squares, is 135 cm⁻¹.", "The lowest optical vibration's kinetic energy is 100% Sm, and the highest one's 99% O.", "The structure's symmetry forbids piezoelectricity."]}, "run_times": {"this_property": ["Our DFT code, r²SCAN DFPT Γ-point phonons, permittivity and Born charges with their ground state (18 atoms, 54 k-points, 96-point k-mesh for the field's response in a reduced basis): 4.4 min on 16 vCPUs (Intel Xeon)."]}}